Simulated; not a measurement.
{"formula": "Cs3WH7", "space_group": "Fmm2", "property": "magnetic ground state among collinear orders", "method": {"name": "r²SCAN", "program": "dft", "known_error": "On insulators without a U in our tests, it told rightly whether a magnet has a net moment or is an antiferromagnet in 124 of 135, missed measured ordered moments by 0.4 μB on average, and gave an order to 9 of 22 that really have none. Its competing phases and elements may have used any of our builds. Put on one zero, their energies agreed within 0.13 meV per atom in nine of ten, but about one magnetic run in fifty ended in another state."}, "notes": ["The moments are spins alone, and a site's is that within a sphere whose radius is about 0.4 of its atom's shortest bond.", "The values with spin–orbit coupling rest on a further run, with no atom moved and the spins started along c. All the others leave it out.", "The magnetic orders were compared without spin–orbit coupling, which is strong on W, and can change which is lowest."], "caution": "Some of these results are doubtful; see the notes after them.", "structure": {"cell": {"a": 9.344, "b": 9.833, "c": 9.101}, "sites": [["Cs", "4a", 0, 0, 0], ["Cs", "8b", 0.25, 0.25, 0.2349], ["W", "4a", 0, 0, 0.4792], ["H", "4a", 0, 0, 0.6784], ["H", "8c", 0, 0.1894, 0.4789], ["H", "8d", 0.1092, 0, 0.3191], ["H", "8d", 0.1849, 0, 0.5358]], "relaxed_in": "r²SCAN", "starting_structure": "a calculated one from the Alexandria database"}, "values": {"magnetic_order": "antiferromagnetic", "kind_of_order_is_decided_in_this_method": true, "net_moment_μB_per_formula_unit": 0.0, "site_moments_μB": {"W": [0.57, -0.57]}, "with_spin_orbit": {"sizes_of_spin_moments_μB": {"W": 0.57}}, "without_it_on_the_same_k_points": {"sizes_of_spin_moments_μB": {"W": 0.57}}, "list_of_orders": [{"order": "the ground state's order (spins opposed in all of the W–W pairs at 6.52 Å and none at 6.70 Å)", "energy_meV_per_magnetic_atom": -3.0}, {"order": "spins opposed in all of the W–W pairs at 6.52 Å and all at 6.70 Å", "energy_meV_per_magnetic_atom": -2.9}, {"order": "spins opposed in none of the W–W pairs at 6.52 Å and all at 6.70 Å", "energy_meV_per_magnetic_atom": -2.7}, {"order": "spins opposed in half of the W–W pairs at 6.52 Å and half at 6.70 Å", "energy_meV_per_magnetic_atom": -2.3}, {"order": "parallel spins", "energy_meV_per_magnetic_atom": 0}]}, "ground_state": {"method": "r²SCAN", "program": "dft", "energy_above_hull_meV_per_atom": 57}, "notes_on_the_results": {"notes": ["By their coarse meshes of k-points, the list's energies can be several meV off.", "Spins are opposed in all of the W–W pairs at 6.52 Å and in none at 6.70 Å. The spins form alternating (100) layers, 4.7 Å apart. With its spins parallel, the net moment is 2.00 μB per formula unit, which counts the spin outside the spheres too.", "This is the lowest state found from six collinear starts. The list's distances and energies, per W, are from rougher runs with fewer k-points, on the structure relaxed from parallel spins. With the full k-points, and relaxed only where that promised a gain, this state lies 2.9 meV per W below parallel spins. Relaxing this order promised next to no gain, so its structure is the one to which the parallel start relaxed. The list leaves out the state without moments, which lies at +1025.", "Without a U, the gap in r²SCAN of a compound with moments on an open d shell can be several times too narrow."]}}